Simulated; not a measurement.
{"formula": "C22H40N4", "space_group": "P-1", "property": "relaxed structure and formation energy", "method": {"name": "r²SCAN+rVV10", "program": "dft", "known_error": "On molecular and organic crystals with hydrogen in our tests, none with a Hubbard U, it put 14 formation energies 0.1 eV per atom below their measured enthalpies, and made volumes 5% too small, on average. Its competing phases and elements may have used any of our builds. Put on one zero, their energies agreed within 0.13 meV per atom in nine of ten, but about one magnetic run in fifty ended in another state."}, "notes": ["The hull is built from a list of measured and predicted phases of these elements, in the same method. Most of those were relaxed by a learned potential and then loosely by DFT, which in a few left the potential's cell as it was.", "The formation energy leaves out zero-point energy, which matters with so much hydrogen, and in our tests those of compounds rich in N–H bonds lay 0.06 to 0.19 eV per atom below their measured enthalpies.", "The cohesive energy is relative to free atoms, and not to free molecules.", "An organic compound can lie far above the hull and still keep, since its bonds change only over high barriers.", "The groups are judged by their atoms' distances, and leave out bonds to metals.", "A label such as C1 counts that element's sites, in the structure's order.", "The formation energy is relative to graphite, H₂ molecules and N₂ molecules.", "Our list of phases has no other structure of this formula, so none was compared."], "caution": "Some of these results are doubtful; see the notes after them.", "structure": {"cell": {"a": 6.338, "b": 7.64, "c": 11.317, "alpha": 85.09, "beta": 76.1, "gamma": 73.85}, "sites": [["C", "2i", -0.0205, 0.3821, 0.2279], ["C", "2i", 0.0213, 0.8223, 0.3138], ["C", "2i", 0.0724, 0.9048, 0.1053], ["C", "2i", 0.1555, 0.9902, 0.8844], ["C", "2i", 0.1627, 0.7351, 0.4052], ["C", "2i", 0.1672, 0.3581, 0.1133], ["C", "2i", 0.2422, 0.4957, 0.7949], ["C", "2i", 0.2285, 0.8961, 0.9826], ["C", "2i", 0.3254, 0.8438, 0.416], ["C", "2i", 0.3846, 0.2278, 0.1339], ["C", "2i", 0.471, 0.7607, 0.5064], ["H", "2i", 0.0422, 0.7523, 0.7388], ["H", "2i", 0.068, 0.0359, 0.6597], ["H", "2i", 0.0294, 0.4384, 0.2996], ["H", "2i", 0.1113, 0.2466, 0.6821], ["H", "2i", 0.0511, 0.7238, 0.4945], ["H", "2i", 0.1144, 0.3063, 0.0409], ["H", "2i", 0.2248, 0.3602, 0.8273], ["H", "2i", 0.1969, 0.491, 0.0823], ["H", "2i", 0.2721, 0.9835, 0.7967], ["H", "2i", 0.2265, 0.9827, 0.4427], ["H", "2i", 0.2954, 0.5534, 0.8643], ["H", "2i", 0.2562, 0.5958, 0.3771], ["H", "2i", 0.3773, 0.4782, 0.7129], ["H", "2i", 0.3575, 0.0938, 0.1649], ["H", "2i", 0.3671, 0.7454, 0.5969], ["H", "2i", 0.4211, 0.3745, 0.5218], ["H", "2i", 0.4194, 0.1555, 0.4852], ["H", "2i", 0.4323, 0.8566, 0.3257], ["H", "2i", 0.4393, 0.2785, 0.2065], ["H", "2i", 0.472, 0.7355, 0.0563], ["N", "2i", 0.1616, 0.8159, 0.192], ["N", "2i", 0.4392, 0.7922, 0.976]], "relaxed_in": "r²SCAN+rVV10", "before_relaxation": {"source": "a measured one from the Crystallography Open Database", "space_group": "P-1", "cell": {"a": 6.501, "b": 8.022, "c": 11.379, "alpha": 85.44, "beta": 77.39, "gamma": 72.88}, "sites": [["C", "2i", 0.0055, 0.3719, 0.2286], ["C", "2i", 0.0369, 0.8255, 0.3096], ["C", "2i", 0.0775, 0.9067, 0.1032], ["C", "2i", 0.1477, 0.9908, 0.886], ["C", "2i", 0.1805, 0.7411, 0.3993], ["C", "2i", 0.1844, 0.3483, 0.1152], ["C", "2i", 0.2138, 0.5099, 0.7932], ["C", "2i", 0.2249, 0.899, 0.9812], ["C", "2i", 0.3373, 0.8423, 0.4131], ["C", "2i", 0.3996, 0.2218, 0.1344], ["C", "2i", 0.4757, 0.7635, 0.5062], ["H", "2i", 0.0118, 0.7412, 0.7425], ["H", "2i", 0.0396, 0.0543, 0.6683], ["H", "2i", 0.0499, 0.4215, 0.2907], ["H", "2i", 0.0723, 0.2356, 0.6881], ["H", "2i", 0.0869, 0.7316, 0.4771], ["H", "2i", 0.1359, 0.3058, 0.0516], ["H", "2i", 0.1984, 0.3967, 0.8196], ["H", "2i", 0.2081, 0.4606, 0.0892], ["H", "2i", 0.2437, 0.9869, 0.8119], ["H", "2i", 0.253, 0.9608, 0.4357], ["H", "2i", 0.259, 0.5591, 0.8541], ["H", "2i", 0.2648, 0.6241, 0.3733], ["H", "2i", 0.3225, 0.4992, 0.7199], ["H", "2i", 0.377, 0.1089, 0.1593], ["H", "2i", 0.381, 0.755, 0.5827], ["H", "2i", 0.4322, 0.3507, 0.5185], ["H", "2i", 0.4342, 0.1636, 0.4866], ["H", "2i", 0.4343, 0.8478, 0.3358], ["H", "2i", 0.4481, 0.2635, 0.1983], ["H", "2i", 0.4668, 0.7403, 0.038], ["N", "2i", 0.1698, 0.8208, 0.188], ["N", "2i", 0.4323, 0.7971, 0.9744]]}}, "values": {"formation_energy_eV_per_atom": -0.131, "energy_above_hull_meV_per_atom": 94, "cohesive_energy_eV_per_atom": 4.41, "band_gap_eV": 2.0, "gap_is_direct": false, "least_direct_gap_eV": 2.01, "density_g_per_cm3": 1.17, "volume_Å3_per_atom": 7.74, "magnetic_order": "none", "covalent_groups_of_non_metals_per_formula_unit": {"C22H40N4": 1}, "dimensions_of_bonding": 0, "is_polar": false, "nearest_neighbours_Å": {"H–N": 1.01, "C–H": 1.08, "C–N": 1.3}, "neighbours": {"C1, C5, C6 and C9": "2 H at 1.10 Å (106 to 107° apart) and 2 C at 1.52 Å (C–C–C 112 to 114°)", "C2 and C10": "2 H at 1.10 Å (106 to 107° apart), 1 N at 1.44 to 1.45 Å and 1 C at 1.52 Å (N–C–C 111°)", "C3 and C8": "1 N at 1.30 to 1.34 Å and 2 C at 1.38 to 1.49 Å", "C4": "1 H at 1.08 Å and 2 C at 1.38 and 1.43 Å (C–C–C 122°)", "C7 and C11": "3 H at 1.09 Å and 1 C at 1.52 Å", "H1, H2, H3, H4, H5, H6, H7, H8, H9, H10, H11, H12, H13, H14, H15, H16, H17, H18 and H19": "1 C at 1.08 to 1.10 Å", "H20": "1 N at 1.01 Å, with 1 N to the side at 2.16 Å (N–H···N 107°)", "N1": "2 C at 1.30 and 1.45 Å (118° apart)", "N2": "1 H at 1.01 Å and 2 C at 1.34 and 1.44 Å (C–N–C 124°)"}, "lowest_mixture_of_other_formulas": [{"formula": "CH4", "space_group": "I-43m", "share_of_atoms": 0.53, "formation_energy_eV_per_atom": -0.258, "structure_is_from": "the Materials Project"}, {"formula": "NH3", "space_group": "P2_13", "share_of_atoms": 0.242, "formation_energy_eV_per_atom": -0.365, "structure_is_from": "the Materials Project"}, {"formula": "C", "share_of_atoms": 0.227}], "energy_above_that_mixture_meV_per_atom": 94}, "measured": ["Measured at 253 K: a = 6.501 Å, b = 8.022 Å, c = 11.379 Å, α = 85.44°, β = 77.39° and γ = 72.88° (Organic letters, 2016; COD 1555842). The relaxed volume is 7.7% smaller. In the measured cell, the relaxed fractional coordinates put every atom but H within 0.19 Å of its measured place, and every H within 0.35 Å. A measured place of H is often rough, above all where it was found with X-rays, which hardly see H and put it too near the atom that it is bonded to."], "notes_on_the_results": {"notes": ["DFT reaches this structure both by itself and after a learned potential has taken the relaxation's first steps. No distortion of lower symmetry was looked for, except any that an order of spins or orbitals brings, so the crystal may be unstable against one.", "Its volume ends 8% smaller than in the measured structure from which it began. The calculation leaves out thermal and zero-point expansion.", "The strongest bonds, judged by their lengths, form separate C₂₂H₄₀N₄ groups, and the shortest contact between those is H–H at 2.18 Å. Between atoms other than H it is N–N at 3.58 Å.", "No moments survive from a start with parallel spins.", "The band gap is indirect, from a point near k = (0.3, −0.17, 0.33) to the zone-boundary point k = (0.5, 0.5, 0). The least direct gap lies at the zone-boundary point k = (0.5, 0, 0). Here k is in the reciprocal axes of the conventional cell.", "In our tests on crystals of molecules, so narrow a gap in r²SCAN+rVV10 was typically 25 to 40% narrower than HSE06's, which may itself be too narrow."]}, "run_times": {"relaxation_and_ground_state": ["The learned potential PET-MAD, first guess at the structure, which DFT may not use (66 atoms): 32 s on 4 vCPUs (Intel Xeon).", "r²SCAN+rVV10 single point, 2 runs (66 atoms, 18 k-points, spin-polarised): 13 to 17 s each on 16 vCPUs (AMD EPYC).", "r²SCAN+rVV10 relaxation, 5 runs (66 atoms): from 11 s (18 k-points, 2 steps) to 24 s (18 k-points, 12 steps) on 16 vCPUs (AMD EPYC), summing to 87 s.", "r²SCAN+rVV10 single point with band energies, 2 runs (66 atoms, 18 k-points): 19 s (bands at 92 k-points) and 23 s (bands at 85 k-points) on 16 vCPUs (AMD EPYC).", "Together these used 45 vCPU-minutes."]}}